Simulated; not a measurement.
{"formula": "KNa3Zn2Ge2", "space_group": "Pm", "property": "optical response and colour of a metal", "method": {"name": "r²SCAN", "program": "dft", "known_error": "In our tests on 21 metals, its reflectance near 633 nm missed the measured one by 4 percentage points in the median, but by 19 to 28 in copper, TiN and AuAl₂, and in an earlier test by 38 in VN."}, "notes": ["The spectrum is that of independent particles, without local fields or spin–orbit coupling. The free electrons' damping isn't calculated, but taken as 0.1 eV. The transitions between bands are smeared by 0.1 eV, and their lifetimes, which would smooth peaks and dips, are left out.", "A reflectance is a flat surface's at normal incidence, and the colour is that of its mirror reflection in daylight. They and ε are means over polarisations. The film is free-standing and has that mean ε, and the sunlight is AM1.5G. The sphere is far smaller than the wavelength, and a value for a range is a mean over photon energy."], "caution": "Some of these results are doubtful; see the notes after them.", "structure": {"cell": {"a": 5.938, "b": 5.551, "c": 6.277, "beta": 103.47}, "sites": [["K", "1a", 0, 0, 0], ["Na", "1a", 0.358, 0, 0.6621], ["Na", "1b", 0.0842, 0.5, 0.3789], ["Na", "1b", 0.7223, 0.5, 0.6994], ["Zn", "2c", 0.5499, 0.251, 0.1877], ["Ge", "1a", 0.7894, 0, 0.4612], ["Ge", "1b", 0.3003, 0.5, 0.9211]], "relaxed_in": "r²SCAN", "starting_structure": "a calculated one from the Open Quantum Materials Database"}, "values": {"unscreened_plasma_energy_of_free_electrons_eV": null, "polarisation_of_plasmon_and_onset": "none, as they are those of the mean ε", "lowest_plasmon_eV": null, "interband_onset_eV": 0.47, "reflectance_percent": {"450 nm": 48, "550 nm": 49, "633 nm": 45, "650 nm": 45}, "permittivity_at_633_nm": {"ε1": 17, "ε2": 16}, "interband_ε2": {"0.5 eV": 1.2, "0.75 eV": 2.2, "1 eV": 3.2, "1.25 eV": 2.4, "1.5 eV": 5.1, "2 eV": 17, "3 eV": 15, "5 eV": 4.6}, "colour_CIELAB": {"L*": 75, "a*": -3, "b*": -1, "C*": 3}, "sunlight_absorbed_by_an_opaque_piece_percent": 58, "daylight_through_a_10_nm_film_percent": 21, "width_of_hyperbolic_range_eV": 0.0, "absorption_of_a_small_sphere_in_water_um2_per_um3": {"400 to 700 nm": 12, "700 to 1350 nm": 1.4}, "mean_interband_ε2_from_800_to_2500_nm": 2.8}, "ground_state": {"method": "r²SCAN", "program": "dft", "energy_above_hull_meV_per_atom": 22, "magnetic_order": "none"}, "notes_on_the_results": {"notes": ["In this method it is a semimetal, whose few free carriers depend on how the Fermi level is smeared. Their plasma energy comes out about 0.3 eV (0.4 along b, 0.3 at 22° from c and 0.2 at 36° from a), which is too rough to count as a value, and the plasmon gets none either.", "Up to 8 eV, the mean ε₂ of the transitions between bands has a local peak of 21 at 2.3 eV. It first reaches 1 at 0.47 eV.", "At 633 nm, by axis, ε is 13 + 9.0i at 20° from a, 18 + 19i along b and 19 + 21i at 34° from c. Depending on the polarisation, the reflectance runs from 37 to 51%, a contrast of 14 points.", "The absorption of a small sphere of it in water has no strong, clear peak between 0.5 and 5 eV, but rises to 120 μm² per μm³ by 5 eV. The sphere's plasmon needs ε₁ near −3.5 and a small ε₂.", "From 2.73 eV to 5.39 eV, ε₁ is negative for one polarisation and positive for another. But to count as hyperbolic it has to be larger in size than ε₂ in both, and no such range is 0.05 eV wide. Within that stretch it comes nearest at 4.60 eV, where ε is −5.3 + 4.8i at 47° from c and 2.9 + 5.2i at 33° from a.", "The remaining notes are on the crystal's structure and ground state.", "The ground state's bands, in r²SCAN, touch or overlap only slightly, and that functional can close a real gap."]}, "run_times": {"this_property": ["r²SCAN single point with independent-particle optics (8 atoms, 168 k-points, 84-point k-mesh for the optics, 100 bands, k·p interpolation between the k-points): 99 s on 4 vCPUs (Intel Xeon)."]}}